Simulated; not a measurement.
{"formula": "SbSCl", "space_group": "Pnma", "property": "electric field gradients and quadrupole couplings", "method": {"name": "r²SCAN+rVV10", "program": "dft", "known_error": "In our tests on 74 crystals, 83 quadrupole couplings of various elements lay typically 10% from the measured ones, and within 25% four times in five, though small ones can be far off."}, "notes": ["The gradients are for atoms at rest. Vzz is the tensor's principal value of largest size. A coupling is the size of eQVzz/h, for the isotope's tabulated quadrupole moment Q (Stone, IAEA, INDC(NDS)-0833, 2021).", "Spin–orbit coupling is left out, which can move the gradients at and beside Sb. In our tests it moved some heavy elements' by next to nothing, and Bi's in Bi₂Se₃ by over half.", "The remaining notes are on the crystal's structure and ground state.", "The gap in r²SCAN+rVV10 is typically 20 to 30% too narrow, by our tests.", "With spin–orbit coupling a gap in r²SCAN+rVV10 is usually too narrow, so it needn't be nearer the real one than the gap without."], "caution": "Some of these results are doubtful; see the notes after them.", "values": {"sites": {"Sb": {"Vzz_1e21_V_per_m2": -23.8, "asymmetry": 0.17, "isotope": "121Sb", "quadrupole_coupling_size_MHz": 313, "highest_NQR_line_MHz": 93.2}, "S": {"Vzz_1e21_V_per_m2": 5.86, "asymmetry": 0.91, "isotope": "33S", "quadrupole_coupling_size_MHz": 9.83, "highest_NQR_line_MHz": 5.56}, "Cl": {"Vzz_1e21_V_per_m2": -9.89, "asymmetry": 0.22, "Vzz_axis": "at 87° to its shortest bond (to Sb)", "isotope": "35Cl", "quadrupole_coupling_size_MHz": 19.5, "highest_NQR_line_MHz": 9.84}}}, "structure": {"cell": {"a": 7.954, "b": 3.877, "c": 9.83}, "sites": [["Sb", "4c", 0.1206, 0.25, 0.1356], ["S", "4c", 0.3284, 0.25, 0.4563], ["Cl", "4c", 0.0195, 0.25, 0.6929]], "relaxed_in": "r²SCAN+rVV10", "starting_structure": "a calculated one from the Open Quantum Materials Database"}, "ground_state": {"method": "r²SCAN+rVV10", "program": "dft", "energy_above_hull_meV_per_atom": 0, "magnetic_order": "none"}, "notes_on_the_results": {"notes": ["By Löwdin's projections, Cl's p orbital along the axis of Vzz holds 1.94 electrons, and the two across it 1.76 each on average. These counts move charge from anions to cations, so they compare only between sites with like neighbours, and to about 0.03 electron. In our tests an imbalance of under 0.2 electron followed the gradient poorly.", "Where the asymmetry is near 1, Vzz's sign and axis say little."]}, "run_times": {"this_property": ["r²SCAN+rVV10 single point with electric field gradients (12 atoms, 126 k-points): 21 s on 4 vCPUs (Intel Xeon).", "r²SCAN+rVV10 single point (12 atoms, 126 k-points): 29 s on 4 vCPUs (Intel Xeon).", "Together these used 3.3 vCPU-minutes."]}}